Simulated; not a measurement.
{"formula": "SrCoIrP2", "space_group": "I-4m2", "property": "plasma frequency and Fermi velocity", "method": {"name": "r²SCAN", "program": "The DFT code and BoltzTraP2 26.3.1", "known_error": "In our tests on 28 metals, its plasma frequencies missed the measured ones by 13% in the median and were mostly too high, most of all in the magnets Fe and FeSn, at 1.7 and 2.6 times the measured."}, "notes": ["BoltzTraP2 interpolated the bands from 210 irreducible k-points. The sums over the Fermi surface are at 300 K, without spin–orbit coupling. The plasma frequency is Drude's, unscreened. All electrons are taken to have one mean free path λ, which isn't calculated. Correlations that make electrons heavier are left out.", "The remaining notes are on the crystal's structure and ground state.", "r²SCAN puts the magnetic metals Cr, Fe and Co too low in energy beside many of their compounds, so one that has been made can seem unstable, most of all where that element is among its competing phases."], "values": {"plasma_frequency_eV": 4.28, "rms_fermi_velocity_1e5_m_per_s": 5.37, "resistivity_times_mean_free_path_1e-16_ohm_m2": 14.9, "lowest_plasma_frequency_eV": 4.21, "highest_plasma_frequency_eV": 4.32, "resistivity_times_mean_free_path_along_best_axis_1e-16_ohm_m2": 14.6, "resistivity_times_mean_free_path_along_worst_axis_1e-16_ohm_m2": 15.4}, "structure": {"cell": {"a": 3.81, "c": 12.089}, "sites": [["Sr", "2a", 0, 0, 0], ["Co", "2c", 0, 0.5, 0.25], ["Ir", "2d", 0, 0.5, 0.75], ["P", "4e", 0, 0, 0.3551]], "relaxed_in": "r²SCAN", "starting_structure": "a calculated one from the Alexandria database"}, "ground_state": {"method": "r²SCAN", "program": "dft", "energy_above_hull_meV_per_atom": 71, "magnetic_order": "none"}, "notes_on_the_results": {"notes": ["The plasma frequency is 4.32 eV in the ab plane and 4.21 along c, with a root mean square of 4.28. On their own k-mesh, these sums have 0.43 states per eV and atom at the Fermi level.", "The resistivity times λ is 14.6 × 10⁻¹⁶ Ω m² in the ab plane and 15.4 along c, with a harmonic mean of 14.9."]}, "run_times": {"this_property": ["r²SCAN single point with band energies, 3 runs (5 atoms, 512 k-points): from 12 s (bands at 87 k-points) to 21 s (bands at 320 k-points) on 4 vCPUs (AMD EPYC), summing to 52 s.", "BoltzTraP2, band interpolation and Boltzmann transport, 2 runs (5 atoms, 3 bands): 4 s (87 irreducible k-points) and 4 s (210 irreducible k-points) on 4 vCPUs (AMD EPYC).", "Together these used 4.0 vCPU-minutes."]}}